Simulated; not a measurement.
{"formula": "RbTaWO6", "space_group": "Ima2", "property": "electric field gradients and quadrupole couplings", "method": {"name": "r²SCAN", "program": "dft", "known_error": "In our tests on 74 crystals, 83 quadrupole couplings of various elements lay typically 10% from the measured ones, and within 25% four times in five, though small ones can be far off."}, "notes": ["The gradients are for atoms at rest. Vzz is the tensor's principal value of largest size. A coupling is the size of eQVzz/h, for the isotope's tabulated quadrupole moment Q (Stone, IAEA, INDC(NDS)-0833, 2021). A site's number counts its element's sites in the structure's order.", "Spin–orbit coupling is left out, which can move the gradients at and beside Ta and W. In our tests it moved some heavy elements' by next to nothing, and Bi's in Bi₂Se₃ by over half.", "We haven't compared a gradient at W with measurement, so the known error doesn't cover it.", "The remaining notes are on the crystal's structure and ground state.", "In a wide-gap oxide of Ti, V, Nb, Ta, Mo or W, the gap in r²SCAN is typically 0 to 15% below the measured edge of absorption, by our tests."], "values": {"sites": {"Rb": {"Vzz_1e21_V_per_m2": 1.87, "asymmetry": 0.38, "Vzz_axis": "at 59° to its shortest bond (to O)", "isotope": "87Rb", "quadrupole_coupling_size_MHz": 6.04, "highest_NQR_line_MHz": 3.1}, "Ta": {"Vzz_1e21_V_per_m2": -13.3, "asymmetry": 0.34, "isotope": "181Ta", "quadrupole_coupling_size_MHz": 1023, "highest_NQR_line_MHz": 217}, "W": {"Vzz_1e21_V_per_m2": 34.7, "asymmetry": 0.08}, "O1": {"Vzz_1e21_V_per_m2": 0.64, "asymmetry": 0.45, "isotope": "17O", "quadrupole_coupling_size_MHz": 0.396, "highest_NQR_line_MHz": 0.115}, "O2": {"Vzz_1e21_V_per_m2": 2.39, "asymmetry": 0.18, "isotope": "17O", "quadrupole_coupling_size_MHz": 1.48, "highest_NQR_line_MHz": 0.44}, "O3": {"Vzz_1e21_V_per_m2": 2.83, "asymmetry": 0.33, "isotope": "17O", "quadrupole_coupling_size_MHz": 1.75, "highest_NQR_line_MHz": 0.516}, "O4": {"Vzz_1e21_V_per_m2": 3.0, "asymmetry": 0.26, "isotope": "17O", "quadrupole_coupling_size_MHz": 1.86, "highest_NQR_line_MHz": 0.551}}}, "structure": {"cell": {"a": 7.336, "b": 10.176, "c": 7.536}, "sites": [["Rb", "4b", 0.25, 0.1384, 0], ["Ta", "4a", 0, 0, 0.4301], ["W", "4b", 0.25, 0.7414, 0.21], ["O", "4b", 0.25, 0.0674, 0.4184], ["O", "4b", 0.25, 0.6793, 0.4293], ["O", "8c", 0.0691, 0.6285, 0.1109], ["O", "8c", 0.0692, 0.6294, 0.7408]], "relaxed_in": "r²SCAN", "starting_structure": "a guess, made by putting other elements into another crystal's structure, and relaxing or resizing it with learned potentials"}, "ground_state": {"method": "r²SCAN", "program": "dft", "energy_above_hull_meV_per_atom": 0, "magnetic_order": "none"}, "run_times": {"this_property": ["r²SCAN single point with electric field gradients (18 atoms, 5×5×5 k-mesh): 30 s on 4 vCPUs (Intel Xeon)."]}}